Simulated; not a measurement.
{"formula": "BaCu2Sn", "space_group": "P6_3/mmc", "property": "Mössbauer parameters", "of": {"nucleus": "119Sn"}, "method": {"name": "r²SCAN", "program": "dft", "known_error": "In our tests its isomer shifts missed 27 measured ones by 0.12 mm/s on average, and its splittings were typically a quarter off, and too large for tin(II)."}, "notes": ["The parameters are for atoms at rest. Velocities are for the γ ray of 23.87 keV. The splitting has the sign of eQVzz, for the excited level's tabulated quadrupole moment Q of −132 mb (Stone, IAEA, INDC(NDS)-0833, 2021).", "The isomer shift is against CaSnO₃ or SnO₂, from the density at the nucleus by a straight line that is fitted to the measured shifts of 27 sites. How well it ranks similar crystals hasn't been tested.", "Spin–orbit coupling is left out, which can move the gradients at and beside Sn. In our tests it moved some heavy elements' by next to nothing, and Bi's in Bi₂Se₃ by over half."], "caution": "Some of these results are doubtful; see the notes after them.", "values": {"sites": {"Sn": {"isomer_shift_mm_per_s": 1.53, "quadrupole_splitting_mm_per_s": -0.11}}}, "structure": {"cell": {"a": 4.498, "c": 11.341}, "sites": [["Ba", "2c", "1/3", "2/3", 0.25], ["Cu", "4f", "1/3", "2/3", 0.5315], ["Sn", "2a", 0, 0, 0]], "relaxed_in": "r²SCAN", "starting_structure": "a calculated one from the Alexandria database"}, "ground_state": {"method": "r²SCAN", "program": "dft", "energy_above_hull_meV_per_atom": 138, "magnetic_order": "none"}, "notes_on_the_results": {"notes": ["At Sn, a coarser mesh of k-points changes the quadrupole splitting by 0.05 mm/s.", "So its gradient, in 10²¹ V/m², isn't given as a value: Vzz = +1.37 along c and η = 0.", "By Löwdin's projections, Sn's valence shell holds 1.40 s and 3.52 p electrons, of which the p orbital along the axis of Vzz holds 1.20 electrons, and the two across it 1.16 each on average. These counts move charge from anions to cations, so they compare only between sites with like neighbours, and to about 0.03 electron. In our tests an imbalance of under 0.2 electron followed the gradient poorly. In a few test crystals an s electron was worth about +3.6 mm/s of shift, and a p electron −0.4."]}, "run_times": {"this_property": ["r²SCAN single point with electric field gradients (8 atoms, 2,592 k-points): 8 s on 16 vCPUs (AMD EPYC).", "r²SCAN single point with electric field gradients (8 atoms, 1,176 k-points): 37 s on 4 vCPUs (Intel Xeon).", "r²SCAN single point (8 atoms, 605 k-points): 30 s on 4 vCPUs (Intel Xeon).", "Together these used 6.6 vCPU-minutes."]}}